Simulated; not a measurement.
{"material": "amorphous SiO₂/largely crystalline HfO₂ with an oxide layer of 75% In and 25% Ca", "family": "dipole layers between amorphous silica and largely crystalline hafnia", "design": {"dopant": "Ca", "codopant": "In", "share": 75}, "added_cations_1e14_per_cm2": {"Ca": 1.81, "In": 5.44}, "method": "Learned potentials made this structure. NEP89 quenched the two films, and PET-MAD relaxed them, and then, with every mass set to 25 u, melted the middle of the stack at 5000 K, held it at 3200 K for 4.5 ps, cooled it to 1400 K in 9 ps and then to 100 K, and relaxed it. r²SCAN at 500 eV (PAW, Γ point, dipole correction) then relaxed it for up to 12 steps, towards 0.12 eV/Å. Atoms tagged 0 stayed where the potentials put them, and those tagged 2 moved as one body. The undoped stacks' and crystalline oxides' values were calculated beforehand in the DFT code, with the same PAW files. A threshold shift is the vacuum step of a blank, which is the same stack with a layer of HfO₂, less this stack's.", "check_against_measurements": "This method missed its check: for six elements, differences between mean shifts were 0.32 V off, where 0.25 was allowed and predicting no change gives 0.44. That supports a large change's direction, and not its size. The other quantities are unchecked. No measured shift was compared for Ca. No measured shift was compared for In.", "limits": "There is no silicon channel, gate metal or fixed charge, and the layer was put at the interface by hand. The potentials have no explicit long-range electrostatics. PET-MAD's energies favour large dipoles more than r²SCAN's do, so it probably exaggerates differences between layers. The slab's free faces can set its gap. The melt's height is fixed by an assumed volume for each oxide, which the added thickness mostly repeats.", "note": "This is one small glass. Its step scatters from glass to glass by 0.6 to 1.2 V, depending on the layer, so only the mean of many is a prediction. A state's shares are as the DFT code divides it among the atoms, and another division would give other shares.", "zero_of_the_shifts": "The blank only adds HfO₂ to HfO₂, which should shift nothing, yet its vacuum step lies 0.26 ± 0.05 V from that of the stack with no layer, for an unknown cause. So the zero of these shifts is unsure by about that much, and those from the blank were mostly more negative than the measured ones.", "threshold_shift_of_all_cells_V": {"mean": -0.485, "standard_error": 0.079, "cells": 127, "mean_from_the_stack_with_no_layer": -0.219}, "r2SCAN": {"vacuum_step_hafnia_less_silica_eV": -1.896, "slab_gap_eV": 3.311, "highest_filled_state_shares": {"O": 0.95, "Si": 0.02, "Hf": 0.01, "In": 0.01, "Ca": 0.01}, "lowest_empty_state_shares": {"O": 0.54, "Si": 0.02, "Hf": 0.15, "In": 0.29, "Ca": 0.01}, "threshold_shift_V": 0.119, "largest_force_left_eV_per_angstrom": 0.101, "dopants": {"Ca": {"effective_coordination_number": 4.06, "oxygen_bond_angstrom": 2.347, "share_of_its_oxygens_on_Si": 0.44, "share_of_its_oxygens_on_Hf": 0.67}, "In": {"effective_coordination_number": 4.9, "oxygen_bond_angstrom": 2.139, "share_of_its_oxygens_on_Si": 0.52, "share_of_its_oxygens_on_Hf": 0.72}}, "Si_O_Si_bridges": 39, "oxygens_on_one_Si": 18, "O_O_bonds": 0}, "structure_from_the_learned_potentials": {"cell_angstrom": [10.5, 10.5, 29.0], "elements": "O O Si O Si Si Si O O O O Si O O O O O O O Si O Si O Si O Si Si O O Si O Si O O O O O Si O O Si O Si Si O O Si O O O O Si Si O O O Si O Si O O O O O O O O Si O Si Si O O O O O Hf O O Hf Hf Hf O O Hf O O O O O Hf O O Hf Hf Hf Hf O O O O O Hf O Hf O O O Hf O O O O O O O Hf Hf Hf Hf Hf O Hf Hf O O O O O O Hf O O Hf O O O Hf O O Hf O O O O In O Ca O O In O In O In Ca O In O O O O In", "tags": "1010111001001001011010101001001001000011101110100000010011100111011000101121211111112112222112121211112112212112222211111121211111112111122111111111111111111111111", "positions_angstrom": [[3.612, 1.318, 9.891], [4.858, 1.587, 7.561], [5.096, 7.031, 9.399], [4.294, 5.002, 6.639], [0.619, 3.867, 11.571], [5.135, 1.706, 13.739], [1.682, 3.296, 15.797], [9.667, 4.363, 6.044], [8.791, 8.791, 8.187], [1.934, 1.84, 15.098], [9.619, 6.216, 7.707], [8.195, 3.984, 6.664], [4.634, 6.49, 10.854], [8.882, 0.385, 5.092], [7.023, 5.058, 6.308], [10.191, 3.73, 10.196], [2.601, 3.229, 5.828], [4.457, 1.778, 12.218], [7.966, 2.466, 10.639], [2.325, 1.642, 5.928], [5.09, 5.806, 15.934], [7.65, 1.052, 5.938], [2.101, 0.401, 11.876], [9.894, 7.629, 8.443], [6.233, 5.718, 12.911], [5.708, 5.776, 6.896], [1.197, 8.036, 6.168], [8.836, 0.35, 12.206], [0.794, 8.129, 7.765], [0.125, 5.529, 6.613], [8.698, 6.78, 12.317], [8.999, 10.402, 8.193], [2.305, 1.253, 7.532], [2.615, 4.495, 15.218], [0.942, 1.291, 5.186], [7.701, 0.554, 7.49], [5.988, 5.991, 8.484], [3.509, 1.893, 8.438], [6.791, 0.287, 10.404], [4.429, 9.784, 11.252], [1.556, 8.022, 13.727], [0.524, 9.231, 5.315], [5.95, 9.473, 10.698], [3.557, 0.69, 11.364], [3.469, 8.399, 16.156], [8.339, 3.732, 8.261], [10.193, 6.888, 11.618], [3.242, 3.494, 8.448], [4.696, 9.592, 7.004], [5.389, 7.23, 6.234], [7.774, 2.646, 5.885], [4.857, 0.524, 6.303], [4.173, 8.086, 6.912], [7.824, 4.96, 10.701], [3.883, 7.493, 8.406], [3.593, 0.827, 5.319], [8.6, 3.744, 9.882], [1.912, 3.018, 17.389], [7.75, 5.445, 12.264], [1.544, 5.079, 7.273], [6.196, 0.616, 5.405], [0.033, 2.819, 12.734], [0.35, 5.452, 11.948], [10.066, 7.331, 10.054], [0.556, 6.672, 5.547], [9.305, 0.448, 9.657], [0.614, 7.994, 12.406], [10.387, 0.167, 5.672], [2.803, 8.039, 6.051], [2.924, 4.26, 7.043], [8.264, 0.891, 10.814], [10.269, 0.291, 7.283], [4.964, 2.793, 20.604], [8.4, 0.913, 21.148], [6.021, 4.529, 22.084], [6.661, 1.218, 13.73], [1.746, 6.276, 23.061], [5.092, 6.325, 20.518], [2.89, 0.916, 19.356], [1.865, 6.111, 19.155], [7.222, 7.73, 15.933], [5.159, 9.352, 18.541], [8.396, 0.761, 17.238], [8.482, 8.132, 21.044], [9.431, 1.027, 22.839], [4.259, 0.65, 14.576], [9.897, 0.852, 14.866], [6.019, 1.029, 22.091], [8.217, 2.777, 23.185], [3.075, 8.027, 23.022], [6.909, 6.282, 21.466], [3.077, 7.287, 13.581], [9.81, 9.688, 18.753], [1.746, 9.773, 23.064], [3.988, 8.02, 21.233], [6.909, 2.778, 21.466], [1.389, 2.693, 19.246], [8.215, 6.271, 23.181], [7.605, 6.314, 19.534], [0.716, 7.792, 19.536], [1.818, 6.201, 17.175], [1.019, 4.543, 19.858], [9.433, 4.528, 22.826], [1.686, 9.539, 14.324], [6.532, 4.604, 14.884], [3.071, 1.025, 23.012], [10.494, 2.769, 22.122], [6.079, 7.79, 17.652], [6.909, 9.779, 21.469], [8.396, 4.424, 21.04], [2.638, 6.334, 21.195], [8.214, 9.773, 23.192], [10.493, 6.275, 22.125], [10.493, 9.773, 22.134], [6.018, 8.029, 22.093], [0.706, 4.522, 23.899], [4.041, 4.533, 21.159], [3.919, 1.102, 21.134], [9.712, 10.035, 16.463], [8.428, 4.376, 18.957], [3.081, 6.428, 15.637], [4.702, 0.229, 17.257], [9.431, 8.027, 22.834], [9.221, 7.68, 19.08], [3.073, 4.529, 23.01], [3.484, 8.228, 19.164], [0.431, 0.998, 19.889], [2.436, 9.646, 21.19], [6.044, 8.283, 14.461], [6.748, 4.39, 17.831], [3.045, 10.284, 15.914], [4.903, 9.802, 20.626], [0.706, 1.027, 23.908], [8.948, 1.053, 19.195], [9.745, 5.793, 18.212], [8.051, 5.991, 15.518], [3.632, 4.953, 19.07], [1.745, 2.774, 23.059], [0.705, 8.022, 23.906], [7.011, 9.925, 19.369], [1.428, 9.837, 19.262], [9.035, 8.036, 17.08], [0.099, 3.889, 15.588], [2.541, 2.82, 21.159], [6.609, 8.7, 11.96], [5.046, 7.525, 12.762], [8.093, 4.288, 13.353], [4.158, 4.18, 11.839], [5.964, 8.409, 9.509], [2.173, 3.646, 11.417], [9.137, 2.753, 14.409], [8.465, 9.134, 15.081], [0.94, 0.957, 13.412], [7.502, 3.106, 15.657], [7.48, 9.878, 13.473], [6.423, 2.033, 17.314], [5.133, 3.311, 14.104], [10.216, 5.924, 16.159], [0.991, 7.025, 14.891], [1.314, 10.151, 17.178], [7.401, 2.5, 19.461], [9.818, 2.866, 18.667], [5.369, 5.842, 18.238]]}, "structure_after_r2SCAN": {"cell_angstrom": [10.5, 10.5, 29.0], "elements": "O O Si O Si Si Si O O O O Si O O O O O O O Si O Si O Si O Si Si O O Si O Si O O O O O Si O O Si O Si Si O O Si O O O O Si Si O O O Si O Si O O O O O O O O Si O Si Si O O O O O Hf O O Hf Hf Hf O O Hf O O O O O Hf O O Hf Hf Hf Hf O O O O O Hf O Hf O O O Hf O O O O O O O Hf Hf Hf Hf Hf O Hf Hf O O O O O O Hf O O Hf O O O Hf O O Hf O O O O In O Ca O O In O In O In Ca O In O O O O In", "tags": "1010111001001001011010101001001001000011101110100000010011100111011000101121211111112112222112121211112112212112222211111121211111112111122111111111111111111111111", "positions_angstrom": [[3.65, 1.264, 9.859], [4.858, 1.587, 7.561], [5.117, 7.063, 9.378], [4.294, 5.002, 6.639], [0.666, 3.947, 11.506], [5.183, 1.805, 13.67], [1.708, 3.423, 15.672], [9.667, 4.363, 6.044], [8.791, 8.791, 8.187], [1.967, 1.968, 14.979], [9.619, 6.216, 7.707], [8.195, 3.984, 6.664], [4.672, 6.551, 10.846], [8.882, 0.385, 5.092], [7.023, 5.058, 6.308], [10.224, 3.831, 10.146], [2.601, 3.229, 5.828], [4.508, 1.861, 12.15], [8.016, 2.537, 10.635], [2.325, 1.642, 5.928], [5.09, 5.958, 15.813], [7.65, 1.052, 5.938], [2.188, 0.405, 11.875], [9.894, 7.629, 8.443], [6.277, 5.829, 12.893], [5.708, 5.776, 6.896], [1.197, 8.036, 6.168], [8.906, 0.446, 12.173], [0.794, 8.129, 7.765], [0.125, 5.529, 6.613], [8.764, 6.828, 12.322], [8.999, 10.402, 8.193], [2.305, 1.253, 7.532], [2.652, 4.621, 15.105], [0.942, 1.291, 5.186], [7.701, 0.554, 7.49], [5.988, 5.991, 8.484], [3.509, 1.893, 8.438], [6.843, 0.347, 10.375], [4.544, 9.82, 11.303], [1.578, 8.146, 13.636], [0.524, 9.231, 5.315], [6.037, 9.508, 10.652], [3.634, 0.712, 11.355], [3.488, 8.53, 16.1], [8.339, 3.732, 8.261], [10.236, 6.945, 11.596], [3.242, 3.494, 8.448], [4.696, 9.592, 7.004], [5.389, 7.23, 6.234], [7.774, 2.646, 5.885], [4.857, 0.524, 6.303], [4.173, 8.086, 6.912], [7.855, 5.043, 10.666], [3.883, 7.493, 8.406], [3.593, 0.827, 5.319], [8.629, 3.815, 9.864], [1.923, 3.16, 17.269], [7.78, 5.527, 12.227], [1.544, 5.079, 7.273], [6.196, 0.616, 5.405], [0.064, 2.904, 12.656], [0.433, 5.528, 11.916], [10.071, 7.351, 10.038], [0.556, 6.672, 5.547], [9.34, 0.483, 9.635], [0.644, 8.099, 12.317], [10.387, 0.167, 5.672], [2.803, 8.039, 6.051], [2.924, 4.26, 7.043], [8.314, 0.964, 10.782], [10.269, 0.291, 7.283], [4.93, 2.918, 20.456], [8.352, 1.048, 21.002], [5.98, 4.658, 21.938], [6.71, 1.322, 13.655], [1.705, 6.405, 22.915], [5.058, 6.45, 20.383], [2.834, 1.055, 19.227], [1.834, 6.244, 19.033], [7.255, 7.846, 15.824], [5.127, 9.448, 18.406], [8.371, 0.858, 17.108], [8.434, 8.258, 20.902], [9.39, 1.156, 22.692], [4.304, 0.753, 14.505], [9.938, 0.962, 14.796], [5.978, 1.158, 21.945], [8.176, 2.906, 23.039], [3.035, 8.156, 22.876], [6.868, 6.411, 21.32], [3.1, 7.423, 13.504], [9.778, 9.814, 18.651], [1.705, 9.902, 22.918], [3.953, 8.145, 21.099], [6.869, 2.907, 21.32], [1.353, 2.829, 19.113], [8.174, 6.4, 23.035], [7.57, 6.424, 19.397], [0.68, 7.917, 19.431], [1.802, 6.336, 17.053], [0.991, 4.676, 19.734], [9.392, 4.657, 22.68], [1.692, 9.648, 14.261], [6.564, 4.704, 14.841], [3.031, 1.154, 22.866], [10.454, 2.898, 21.976], [6.091, 7.914, 17.528], [6.868, 9.908, 21.323], [8.358, 4.541, 20.89], [2.602, 6.461, 21.061], [8.174, 9.902, 23.045], [10.453, 6.404, 21.979], [10.452, 9.902, 21.988], [5.978, 8.158, 21.946], [0.665, 4.651, 23.752], [4.005, 4.654, 21.021], [3.877, 1.23, 20.991], [9.716, 10.152, 16.35], [8.382, 4.503, 18.796], [3.08, 6.565, 15.526], [4.68, 0.365, 17.175], [9.39, 8.156, 22.688], [9.198, 7.807, 18.96], [3.033, 4.658, 22.864], [3.464, 8.318, 19.037], [0.381, 1.142, 19.772], [2.406, 9.775, 21.05], [6.066, 8.463, 14.372], [6.718, 4.533, 17.637], [3.049, 10.408, 15.821], [4.865, 9.929, 20.48], [0.665, 1.156, 23.762], [8.919, 1.19, 19.054], [9.726, 5.921, 18.089], [8.074, 6.11, 15.412], [3.601, 5.089, 18.942], [1.704, 2.903, 22.913], [0.664, 8.151, 23.76], [6.976, 10.036, 19.234], [1.376, 9.977, 19.155], [9.022, 8.161, 16.978], [0.132, 4.005, 15.46], [2.507, 2.951, 21.022], [6.748, 8.712, 11.864], [5.096, 7.642, 12.702], [8.098, 4.347, 13.291], [4.171, 4.273, 11.834], [5.968, 8.458, 9.452], [2.212, 3.69, 11.346], [9.159, 2.836, 14.325], [8.52, 9.221, 14.957], [0.956, 1.056, 13.315], [7.549, 3.204, 15.584], [7.507, 9.974, 13.377], [6.386, 2.118, 17.171], [5.166, 3.406, 14.043], [10.233, 6.025, 16.041], [1.004, 7.139, 14.781], [1.308, 10.269, 17.08], [7.359, 2.638, 19.304], [9.788, 3.003, 18.524], [5.33, 5.97, 18.089]]}, "run_times": ["melt and quench of 2 cells with the learned potential PET-MAD, 64 runs (163 atoms): 2,152 to 5,158 s each on 4 vCPUs (AMD EPYC, Intel Xeon).", "r²SCAN relaxation, 127 runs (163 atoms): 127 to 1,056 s each on 16 vCPUs (AMD EPYC, Intel Xeon).", "HSE06 single point, 4 runs (163 atoms): 449 to 488 s each on 16 vCPUs (AMD EPYC)."]}